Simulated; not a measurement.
{"formula": "SrSO4", "space_group": "Pnma", "property": "the elastic constants, and the bulk, shear and Young's moduli", "method": {"name": "small strains, starting from the crystal as relaxed in revPBE", "program": "our DFT code", "run_in": "revPBE", "as_run": ["Our DFT code strained the relaxed crystal, in revPBE."], "in_general": "The cell is strained slightly along each independent direction, its atoms are relaxed, and the elastic constants are read from the stresses, in the ground state's own method and magnetic order. The moduli are Hill's means for a dense polycrystal at 0 K. They say how a perfect crystal gives at first, and nothing of when it yields or breaks. Our DFT code, VASP or ABINIT gives the forces and stresses, and our own scripts fit the constants to them. Outside our DFT code they also relax the atoms, and they correct VASP's stress for its cutoff."}, "notes": ["Our DFT code strained the relaxed crystal, in revPBE."], "caution": "Some of these results are doubtful; see the notes after them.", "values": {"bulk_modulus_in_GPa": null, "shear_modulus_in_GPa": null, "Young's_modulus_in_GPa": null}, "structure": {"cell": {"a": 8.568, "b": 5.565, "c": 7.07}, "sites": [["Sr", "4c", 0.1862, 0.25, 0.1579], ["S", "4c", 0.059, 0.25, 0.6821], ["O", "4c", 0.1878, 0.25, 0.5393], ["O", "4c", 0.4024, 0.25, 0.9069], ["O", "8d", 0.0755, 0.0298, 0.8065]], "relaxed_in": "revPBE", "starting_structure": "a measured one from the Crystallography Open Database"}, "notes_on_the_results": {"notes": ["Stiffness: a strain of about 1% moves atoms by up to 0.24 Å, too far for the stresses to be taken as linear in it, so there are no reliable elastic constants. The crystal is very soft along that motion, or unstable. Atoms of the site Sr move furthest, one of them roughly along b, under the strain ε₁ = +1%, ε₄ = +1.5% (x along a and y in the plane of a and b).", "A linear fit to the stresses all the same gives, in GPa, C₁₁ = 82.4, C₁₂ = 32.5, C₁₃ = 40.0, C₂₂ = 67.6, C₂₃ = 33.3, C₃₃ = 77.2, C₄₄ = 12.7, C₅₅ = 27.7, C₆₆ = 11.3 (atoms relaxed under strains of about 1%, x along a and y in the plane of a and b). Hill's mean of those gives a bulk modulus of 48.4 GPa and a shear modulus of 17.4 GPa. These numbers may be far off, and don't count as results."]}, "run_times": {"this_calculation": ["Our DFT code, revPBE relaxation in a fixed cell for the elastic constants, 6 runs (24 atoms, 60 k-points): from 45 s (6 steps) to 92 s (18 steps) on 16 vCPUs, summing to 6.7 min."]}}